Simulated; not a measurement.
{"formula": "Zn2Cr3O8", "space_group": "P-1", "property": "orbital make-up of the electronic states", "method": {"name": "r²SCAN+U (U = 1 eV on Cr), with Löwdin's projections of the states", "program": "our DFT code", "known_error": "In our tests on eleven compounds of Cr to Ni, VASP's U, which acts on other orbitals than our DFT code's, gave the d states 1 to 9 points more of the valence edge, in one made the lowest empty state another band's, and moved the d states' centre up by up to 0.4 eV and the anion's p down by up to 0.6 in the five where those were compared, while another choice of orbitals often changes a share by 10 to 60% of itself."}, "notes": ["Our DFT code projects the states on free atoms' orbitals, made orthogonal by Löwdin's method, and our own script averages over energy, so counts and shares are approximate.", "A shell's centre is the mean energy of the middle 80% of its filled states, over all its element's atoms, and its marks are the means around their 10% and 90% points. Its count includes its share of the bonds, so a formally empty shell has one too.", "What a shell has below the lowest energy that is counted, as in the 2s bands of N, O and F, is left out, so its count can be short.", "In our tests against measurement (in arXiv:1505.05245 and arXiv:2007.11150), r²SCAN put the d states of Zn and Cd 1.6 to 3.2 eV too high.", "Energies are from the valence-band top, and states are counted down to −12 eV, or −17 for Zn 3d. A shell may have gaps between its marks, so its centre is a mean and needn't be a level. Weight in a distant band can pull a mark far out, and the centre too.", "The U lowers the filled states of the shell that it acts on and raises the empty ones, so these figures depend on its size.", "The shares of the highest filled and the lowest empty state are means over any states that are degenerate with them. Those within 0.3 eV can differ, since a flatter band nearby can outweigh that state.", "The rest of the states lies in shells that aren't named, such as most elements' outer s, or in no orbital, as between the atoms. Most metals' empty p shells aren't projected on, so their neighbours' counts and shares take in part of that weight.", "The remaining notes are on the crystal's structure and ground state.", "r²SCAN+U can choose the wrong magnetic order, or give one to a crystal that really has none.", "With a U, an order of the d orbitals can distort a crystal far more than it really does."], "caution": "The crystal's structure or ground state is in some doubt; see the notes after the results.", "structure": {"cell": {"a": 4.978, "b": 5.828, "c": 5.841, "alpha": 60.27, "beta": 71.6, "gamma": 89.42}, "sites": [["Zn", "2i", 0.1471, 0.6863, 0.6256], ["Cr", "1a", 0, 0, 0], ["Cr", "2i", 0.4874, 0.2597, 0.0039], ["O", "2i", 0.2451, 0.8626, 0.8047], ["O", "2i", 0.2544, 0.8916, 0.2193], ["O", "2i", 0.2638, 0.335, 0.7864], ["O", "2i", 0.2831, 0.3824, 0.2215]], "relaxed_in": "r²SCAN+U (U = 1 eV on Cr)", "starting_structure": "a calculated one from the Alexandria database"}, "values": {"filled_shells": {"Zn 3d": {"electrons_per_atom": 9.9, "centre_eV": -5.22, "lower_mark_eV": -6.2, "upper_mark_eV": -3.0}, "Cr 3d": {"electrons_per_atom": 3.9, "centre_eV": -3.23, "lower_mark_eV": -6.1, "upper_mark_eV": -0.6}, "O 2p": {"electrons_per_atom": 5.0, "centre_eV": -3.58, "lower_mark_eV": -6.1, "upper_mark_eV": -1.2}}, "shares_within_0.3_eV_of_the_valence_band_top_percent": {"O 2p": 53, "Cr 3d": 41, "Zn 3d": 3, "the rest": 4}, "shares_within_0.3_eV_of_the_conduction_band_bottom_percent": {"Cr 3d": 56, "O 2p": 37, "Zn 3d": 1, "the rest": 6}, "shares_of_the_highest_filled_state_percent": {"O 2p": 54, "Cr 3d": 40, "Zn 3d": 4, "the rest": 2}, "shares_of_the_lowest_empty_state_percent": {"Cr 3d": 57, "O 2p": 33, "Zn 3d": 1, "the rest": 9}, "other_spins_edge_below_the_valence_band_top_eV": 0.95, "other_spins_edge_above_the_conduction_band_bottom_eV": 1.79, "top_and_bottom_have_opposite_spins": false}, "ground_state": {"method": "r²SCAN+U", "program": "our DFT code", "energy_above_hull_meV_per_atom": 81, "magnetic_order": "ferromagnetic"}, "notes_on_the_results": {"notes": ["The remaining notes are on the crystal's structure and ground state.", "The crystal's relaxation began in space group C2/m with 13 atoms in the primitive cell, and didn't keep that symmetry.", "Another structure of this formula, one from the Materials Project in space group P6_3mc, lies 10 meV per atom below the crystal.", "The electrons with a U may settle in several states, and this is the lowest that a search found in this cell.", "In our tests on oxides of tetravalent or pentavalent Cr, so narrow a gap in r²SCAN with a U was typically a quarter of HSE06's. So it may be several times too narrow, though the only one that we could set against measurement was too wide."]}, "run_times": {"this_property": ["Our DFT code, r²SCAN+U single point with density of states (13 atoms, 252 k-points, 1,584-point k-mesh for the density of states, spin-polarised): 87 s on 16 vCPUs (AMD EPYC)."]}}